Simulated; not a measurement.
{"formula": "Sn2GeF6", "space_group": "P-1", "property": "large polarons", "method": {"name": "r²SCAN, by Fröhlich's model and Feynman's solution of it, from the band masses, the Born charges and the vibrations at Γ", "program": "dft", "known_error": "In our tests on six simple semiconductors and halides, the electrons' coupling lay within 20% of the value that follows from measurements in five (listed by Devreese, arXiv:cond-mat/0004497) and was half of it in CuCl (whose measured phonon we took from memory), and holes, edges of d or f bands and compounds of Pb, Bi or Po weren't tested."}, "notes": ["Spin–orbit coupling is left out. Where an edge is made of the levels of Sn, other than s levels, it can change that carrier's mass severalfold, and the other values change with the mass.", "Masses are in electron masses, at the polar phonons' energy from each band edge, and α is the Fröhlich coupling. The model leaves out short-range forces, which can trap a carrier whatever its α.", "Here k is in the reciprocal vectors of the cell that is given.", "The remaining notes are on the crystal's structure and ground state.", "The gap of a halide in r²SCAN is typically 25 to 35% too narrow, by our tests."], "structure": {"cell": {"a": 6.992, "b": 7.176, "c": 7.226, "alpha": 86.64, "beta": 85.49, "gamma": 62.11}, "sites": [["Sn", "2i", 0.0809, 0.0355, 0.2592], ["Sn", "2i", 0.4148, 0.3654, 0.2692], ["Ge", "2i", 0.2606, 0.2751, 0.8008], ["F", "2i", 0.1266, 0.3499, 0.2736], ["F", "2i", 0.1751, 1.0119, 0.5245], ["F", "2i", 0.2286, 0.6901, 0.2856], ["F", "2i", 0.3252, 0.442, 0.9493], ["F", "2i", 0.3317, 0.3984, 0.5909], ["F", "2i", 0.4404, 0.9372, 0.1949]], "relaxed_in": "r²SCAN", "starting_structure": "a calculated one from the Alexandria database"}, "values": {"electron_frohlich_coupling": 5.46, "electron_polaron_binding_meV": 221, "electron_polaron_mass_m_e": null, "hole_frohlich_coupling": 6.91, "hole_polaron_binding_meV": null, "hole_polaron_mass_m_e": null, "mean_longitudinal_polar_phonon_meV": 37}, "ground_state": {"method": "r²SCAN", "program": "dft", "energy_above_hull_meV_per_atom": 34, "magnetic_order": "none"}, "notes_on_the_results": {"notes": ["ε∞ is 3.13 and ε₀ is 15.4, and 1/ε∞ − 1/ε₀, as a mean over directions, is 0.252. The longitudinal polar modes that screen most lie between 16 and 67 meV. One mean stands for them only roughly.", "Electrons, at the zone-boundary point k = (0.5, 0.5, 0): the conductivity mass is 0.91, and α uses ⟨√m⟩² = 1.2. Summed over the polar modes, α is 5.46, and with a mean phonon of 37 meV the length √(ħ/2mω) is 9.4 Å. The polaron is bound by 221 meV, and its mass is 16. With the band's anisotropy, the coupling is taken to add to the polaron's mass as α = 7.26 would in a round band. By direction and band, the masses run from about 0.39 to 3.7 or more, so one mass stands for them only roughly. The polaron's mass counts as no value, since at so strong a coupling it rises steeply with any error in α, and the carrier may trap itself.", "Holes, at a point near k = (0.23, 0.24, −0.04): the conductivity mass is 1.5, and α uses ⟨√m⟩² = 1.9. Summed over the polar modes, α is 6.91, and with a mean phonon of 37 meV the length √(ħ/2mω) is 7.4 Å. The polaron is bound by 297 meV, and its mass is 28. By direction and band, the masses run from about 1.0 to 10 or more, so one mass stands for them only roughly. The polaron's binding and mass count as no value, since so strongly coupled a carrier may well trap itself and hop, which a large polaron's model doesn't describe. At the zone-boundary point k = (0.5, 0.5, 0) the valence bands are within 0.05 eV of this edge, which a parabola with that conductivity mass wouldn't be, so the holes' values are rough."]}, "run_times": {"this_property": ["r²SCAN DFPT Γ-point phonons, permittivity and Born charges with their ground state (18 atoms, 36 k-points, further k-points of its own for the field's response): 30 s on 16 vCPUs (AMD EPYC).", "r²SCAN single point with band energies, 2 runs (18 atoms, 36 k-points): 14 s (bands at 393 k-points) and 26 s (bands at 189 k-points) on 16 vCPUs.", "r²SCAN single point with band energies (18 atoms, 36 k-points, bands at 1 k-point): 13 s on 4 vCPUs (Intel Xeon).", "Together these used 20 vCPU-minutes."]}}